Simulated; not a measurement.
{"series": "A metal's adatom takes a ligand from the terrace and desorbs (the metal and its face: W on W(110); the element that it takes: F; the atoms of that element that it already has: 3; the atoms of that element on the cell's terrace: 9)", "what_changes": "its other ligands, which are O atoms", "about": "These values are gathered from the members' own records, and the series may have further members that aren't given here. A pair of members is compared in the methods that have both. The methods disagree on it if two put it in opposite orders, each by more than any stated margin, and it's otherwise too close to tell if one is within that margin. Signs are counted likewise. A percentage is null where the mean size is within the margin. Agreement between methods doesn't show that they're right.", "quantities": [{"quantity": "the barrier to the ligand's uptake, from the lowest earlier minimum, in eV", "methods_and_checks": ["Plane-wave PAW DFT on slabs in the DFT code, with no zero-point terms. A learned potential proposed the structures, r²SCAN+rVV10 converged them, and any other method is a single point on those. This sort of step hasn't been checked against measurements. In a related check of 14 measured bonds of H, O, Cl and I atoms to metals, r²SCAN+rVV10 overbound by a mean 12% (28% in the four with a halogen), where RPBE erred by 5%. RPBE has no dispersion term, so can put a state that dispersion binds, as it does a large adsorbed molecule, far too high. The methods' agreement is therefore also counted without it. Each member's path starts from just one arrangement. So a difference of several tenths of an eV, or as much as a barrier itself, may only reflect the side from which the ligand comes, or a missed path."], "members": [{"member": "0", "note": "Its own record lists a doubt. It counts from a form of the surface 0.13 eV below the prepared one.", "r²SCAN+rVV10": 0.97, "rev-vdW-DF2": 0.91, "RPBE": 0.98}, {"member": "1", "note": "Its own record lists a doubt. It counts from a form of the surface 0.21 eV below the prepared one.", "r²SCAN+rVV10": 0.92, "rev-vdW-DF2": 0.91, "RPBE": 0.94}], "agreement": {"margin": 0.03, "all methods but RPBE": {"on_each_member's_sign": {"agree": 2, "disagree": 0}, "on_each_pair's_order": {"agree": 0, "disagree": 0, "too_close_to_tell": 1}}, "all methods": {"on_each_member's_sign": {"agree": 2, "disagree": 0}, "on_each_pair's_order": {"agree": 0, "disagree": 0, "too_close_to_tell": 1}}, "rev-vdW-DF2 against r²SCAN+rVV10": {"on_each_member's_sign": {"agree": 2, "disagree": 0}, "on_each_pair's_order": {"agree": 0, "disagree": 0, "too_close_to_tell": 1}, "mean_difference": -0.035, "mean_absolute_difference_as_percent_of_the_mean_size": 3.7, "mean_absolute_difference_in_changes_between_members_as_percent_of_their_mean_size": 100.0}, "RPBE against r²SCAN+rVV10": {"on_each_member's_sign": {"agree": 2, "disagree": 0}, "on_each_pair's_order": {"agree": 1, "disagree": 0}, "mean_difference": 0.015, "mean_absolute_difference_as_percent_of_the_mean_size": 1.6, "mean_absolute_difference_in_changes_between_members_as_percent_of_their_mean_size": 20.0}}}, {"quantity": "the reaction energy of the ligand's uptake, to the lowest adsorbed product found, in eV", "methods_and_checks": ["Plane-wave PAW DFT on slabs in the DFT code, with no zero-point terms. A learned potential proposed the structures, r²SCAN+rVV10 converged them, and any other method is a single point on those. This sort of step hasn't been checked against measurements. In a related check of 14 measured bonds of H, O, Cl and I atoms to metals, r²SCAN+rVV10 overbound by a mean 12% (28% in the four with a halogen), where RPBE erred by 5%. RPBE has no dispersion term, so can put a state that dispersion binds, as it does a large adsorbed molecule, far too high. The methods' agreement is therefore also counted without it."], "members": [{"member": "0", "note": "Its own record lists a doubt. It counts from a form of the surface 0.13 eV below the prepared one.", "r²SCAN+rVV10": 0.08, "rev-vdW-DF2": 0.1, "RPBE": 0.1}, {"member": "1", "note": "Its own record lists a doubt. It counts from a form of the surface 0.21 eV below the prepared one.", "r²SCAN+rVV10": 0.8, "rev-vdW-DF2": 0.82, "RPBE": 0.81}], "agreement": {"margin": 0.03, "all methods but RPBE": {"on_each_member's_sign": {"agree": 2, "disagree": 0}, "on_each_pair's_order": {"agree": 1, "disagree": 0}}, "all methods": {"on_each_member's_sign": {"agree": 2, "disagree": 0}, "on_each_pair's_order": {"agree": 1, "disagree": 0}}, "rev-vdW-DF2 against r²SCAN+rVV10": {"on_each_member's_sign": {"agree": 2, "disagree": 0}, "on_each_pair's_order": {"agree": 1, "disagree": 0}, "mean_difference": 0.02, "mean_absolute_difference_as_percent_of_the_mean_size": 4.5, "mean_absolute_difference_in_changes_between_members_as_percent_of_their_mean_size": 0.0}, "RPBE against r²SCAN+rVV10": {"on_each_member's_sign": {"agree": 2, "disagree": 0}, "on_each_pair's_order": {"agree": 1, "disagree": 0}, "mean_difference": 0.015, "mean_absolute_difference_as_percent_of_the_mean_size": 3.4, "mean_absolute_difference_in_changes_between_members_as_percent_of_their_mean_size": 1.4}}}, {"quantity": "the desorption energy of the lowest adsorbed product found, in eV", "methods_and_checks": ["Plane-wave PAW DFT on slabs in the DFT code, with no zero-point terms. A learned potential proposed the structures, r²SCAN+rVV10 converged them, and any other method is a single point on those. This sort of step hasn't been checked against measurements. In a related check of 14 measured bonds of H, O, Cl and I atoms to metals, r²SCAN+rVV10 overbound by a mean 12% (28% in the four with a halogen), where RPBE erred by 5%. RPBE has no dispersion term, so can put a state that dispersion binds, as it does a large adsorbed molecule, far too high. The methods' agreement is therefore also counted without it."], "members": [{"member": "0", "note": "Its own record lists a doubt.", "r²SCAN+rVV10": 5.0, "rev-vdW-DF2": 4.04, "RPBE": 2.67}, {"member": "1", "note": "Its own record lists a doubt.", "r²SCAN+rVV10": 3.35, "rev-vdW-DF2": 2.36, "RPBE": 0.67}], "agreement": {"margin": 0.03, "all methods but RPBE": {"on_each_member's_sign": {"agree": 2, "disagree": 0}, "on_each_pair's_order": {"agree": 1, "disagree": 0}}, "all methods": {"on_each_member's_sign": {"agree": 2, "disagree": 0}, "on_each_pair's_order": {"agree": 1, "disagree": 0}}, "rev-vdW-DF2 against r²SCAN+rVV10": {"on_each_member's_sign": {"agree": 2, "disagree": 0}, "on_each_pair's_order": {"agree": 1, "disagree": 0}, "mean_difference": -0.975, "mean_absolute_difference_as_percent_of_the_mean_size": 23.4, "mean_absolute_difference_in_changes_between_members_as_percent_of_their_mean_size": 1.8}, "RPBE against r²SCAN+rVV10": {"on_each_member's_sign": {"agree": 2, "disagree": 0}, "on_each_pair's_order": {"agree": 1, "disagree": 0}, "mean_difference": -2.5, "mean_absolute_difference_as_percent_of_the_mean_size": 60.0, "mean_absolute_difference_in_changes_between_members_as_percent_of_their_mean_size": 21.2}}}, {"quantity": "the reaction energy, to the product in the gas, in eV", "methods_and_checks": ["Plane-wave PAW DFT on slabs in the DFT code, with no zero-point terms. A learned potential proposed the structures, r²SCAN+rVV10 converged them, and any other method is a single point on those. This sort of step hasn't been checked against measurements. In a related check of 14 measured bonds of H, O, Cl and I atoms to metals, r²SCAN+rVV10 overbound by a mean 12% (28% in the four with a halogen), where RPBE erred by 5%. RPBE has no dispersion term, so can put a state that dispersion binds, as it does a large adsorbed molecule, far too high. The methods' agreement is therefore also counted without it."], "members": [{"member": "0", "note": "Its own record lists a doubt. It counts from a form of the surface 0.13 eV below the prepared one.", "r²SCAN+rVV10": 5.08, "rev-vdW-DF2": 4.14, "RPBE": 2.76}, {"member": "1", "note": "Its own record lists a doubt. It counts from a form of the surface 0.21 eV below the prepared one.", "r²SCAN+rVV10": 4.15, "rev-vdW-DF2": 3.19, "RPBE": 1.48}], "agreement": {"margin": 0.03, "all methods but RPBE": {"on_each_member's_sign": {"agree": 2, "disagree": 0}, "on_each_pair's_order": {"agree": 1, "disagree": 0}}, "all methods": {"on_each_member's_sign": {"agree": 2, "disagree": 0}, "on_each_pair's_order": {"agree": 1, "disagree": 0}}, "rev-vdW-DF2 against r²SCAN+rVV10": {"on_each_member's_sign": {"agree": 2, "disagree": 0}, "on_each_pair's_order": {"agree": 1, "disagree": 0}, "mean_difference": -0.95, "mean_absolute_difference_as_percent_of_the_mean_size": 20.6, "mean_absolute_difference_in_changes_between_members_as_percent_of_their_mean_size": 2.2}, "RPBE against r²SCAN+rVV10": {"on_each_member's_sign": {"agree": 2, "disagree": 0}, "on_each_pair's_order": {"agree": 1, "disagree": 0}, "mean_difference": -2.5, "mean_absolute_difference_as_percent_of_the_mean_size": 54.1, "mean_absolute_difference_in_changes_between_members_as_percent_of_their_mean_size": 37.6}}}]}